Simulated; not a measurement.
{"formula": "CaAl2Si2O8", "space_group": "P-1", "property": "band gap under pressure", "method": {"name": "r²SCAN, from cells of slightly less and more volume with the shape and atoms relaxed, at 0 K", "program": "dft", "known_error": "In our tests of r²SCAN on nine mostly stiff crystals without moments, the gap's dE/d ln V was on average 1.0 eV from the measured one and its dE/dP 7 meV per GPa, though a soft crystal's error per GPa can be many times that."}, "notes": ["The remaining notes are on the crystal's structure and ground state.", "A crystal with this formula and space group has been made, but this one began from another, predicted structure, and needn't have the same arrangement of atoms.", "The gap in r²SCAN is typically 20 to 30% too narrow, by our tests."], "caution": "Some of these results are doubtful; see the notes after them.", "structure": {"cell": {"a": 7.081, "b": 7.599, "c": 7.709, "alpha": 113.82, "beta": 108.28, "gamma": 99.07}, "sites": [["Ca", "2i", 0.1025, 0.253, 0.3264], ["Al", "2i", 0.2104, 0.846, 0.1696], ["Al", "2i", 0.313, 0.581, 0.8048], ["Si", "2i", 0.2346, 0.1789, 0.8017], ["Si", "2i", 0.371, 0.7998, 0.5603], ["O", "2i", 0.0234, 0.1032, 0.8297], ["O", "2i", 0.1594, 0.7087, 0.9085], ["O", "2i", 0.2055, 0.3121, 0.6802], ["O", "2i", 0.2576, 0.9624, 0.6595], ["O", "2i", 0.2759, 0.5975, 0.5733], ["O", "2i", 0.3099, 0.7372, 0.3204], ["O", "2i", 0.3756, 0.1048, 0.3003], ["O", "2i", 0.4274, 0.3123, 0.0242]], "relaxed_in": "r²SCAN", "starting_structure": "a calculated one from the Alexandria database"}, "values": {"gap_slope_with_pressure_meV_per_GPa": 51.8, "gap_slope_with_log_volume_eV": -4.49, "least_direct_gap_slope_with_log_volume_eV": null, "hydrostatic_bulk_modulus_GPa": 86.7}, "measured": ["Measured on CaAl2Si2O8 (anorthite P-1): bulk modulus 81 GPa (single crystal, isothermal, K' fixed at 4, Al-Si order parameter 0.82, single-crystal X-ray diffraction).", "Measured on CaAl2Si2O8 (anorthite, P-1): bulk modulus 84.2 GPa (298 K, adiabatic, Voigt-Reuss-Hill average)."], "ground_state": {"method": "r²SCAN", "program": "dft", "energy_above_hull_meV_per_atom": 19, "band_gap_eV": 5.52, "magnetic_order": "none"}, "notes_on_the_results": {"notes": ["With 2% less and more volume (steps of 0.02 in ln V), and the shape and atoms relaxed, the pressure changes by +1.71 and −1.76 GPa, which is a bulk modulus of 86.7 GPa. Each 1% of volume changes a by 0.30%, b by 0.17% and c by 0.56%, and the angles too.", "The r²SCAN gap changes by +85 meV when squeezed and by −95 meV when stretched, so dE/d ln V is −4.49 eV and dE/dP is 51.8 meV per GPa.", "The least direct gap changes by +73 meV when squeezed and by −101 meV when stretched. Those make no single slope. The squeezed side alone gives a dE/d ln V of −3.67 eV and the stretched side −5.07, and neither counts as a result.", "The remaining notes are on the crystal's structure and ground state.", "Another structure of this formula, one from the Materials Project in space group P-3c1, lies 19 meV per atom below the crystal."]}, "run_times": {"this_property": ["r²SCAN relaxation in a fixed cell, 11 runs (26 atoms, 150 k-points): from 27 s (5 steps) to 2.2 min (4 steps) on 16 vCPUs, summing to 12 min.", "r²SCAN single point with band energies, 3 runs (26 atoms, 36 k-points, bands at 37 k-points): 11 to 23 s each on 16 vCPUs (Intel Xeon), summing to 50 s.", "Together these used 3.3 vCPU-hours."]}}